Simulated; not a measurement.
{"material": "amorphous Ta₇₅La₂₅ oxide", "nominal_atomic_percent": {"La": 7.69, "O": 69.23, "Ta": 23.08}, "how_its_cells_were_made": "The learned potential PET-MAD-S 1.6 cooled 6 melts of about 104 atoms (starting temperature 3900 to 4400 K) at 86 to 96 K/ps, with its pressure corrected to DFT's, to 45% of their starting temperature, and then to 300 K in a few ps. VASP, in r²SCAN+rVV10 without spin, then relaxed each glass's atoms and volume at 0 K. Springs kept the hot anions from pairing. So fast a quench leaves more disorder than a real glass has, and the composition may really crystallise or unmix.", "cell": "Number 2 of 6. One cell's values scatter about the glass's.", "atoms_in_the_cell": {"La": 8, "O": 72, "Ta": 24}, "structure": {"method": "A learned potential's quench, last relaxed in r²SCAN+rVV10 by our DFT code.", "cubic_cell_side_angstrom": 11.245, "positions_angstrom": {"La": [[7.51, 3.85, 2.58], [4.44, 4.92, 8.51], [9.07, 0.47, 5.83], [3.55, 3.34, 2.62], [3.51, 8.83, 10.25], [10.55, 9.61, 0.32], [10.83, 2.96, 8.2], [9.38, 8.32, 7.94]], "O": [[1.54, 8.97, 0.29], [9.17, 5.11, 9.06], [3.73, 9.89, 1.22], [6.37, 0.89, 8.88], [7.54, 11.01, 0.01], [1.3, 1.51, 9.14], [7.14, 7.47, 7.78], [10.24, 7.71, 4.08], [4.08, 2.59, 5.08], [7.81, 8.16, 4.68], [11.01, 0.75, 7.28], [5.37, 7.58, 0.19], [4.67, 0.93, 11.12], [1.28, 2.65, 3.16], [9.04, 9.77, 2.34], [6.82, 7.97, 2.3], [10.85, 7.1, 9.53], [3.41, 9.74, 3.55], [3.91, 2.49, 8.61], [8.41, 5.9, 2.97], [2.66, 3.01, 11.08], [7.94, 5.89, 6.01], [0.19, 3.48, 5.85], [1.7, 7.16, 4.68], [0.17, 5.09, 3.49], [6.75, 3.96, 7.82], [6.62, 0.86, 6.24], [0.78, 7.68, 2.25], [5.43, 5.22, 2.04], [2.19, 4.99, 1.49], [10.75, 1.25, 4.15], [1.94, 8.23, 8.69], [4.68, 7.18, 8.87], [2.76, 10.91, 9.35], [7.69, 1.99, 1.09], [11.23, 3.09, 10.84], [5.99, 9.14, 6.31], [1.02, 9.72, 4.02], [6.52, 3.52, 4.88], [8.66, 2.41, 9.92], [0.12, 7.26, 6.86], [6.49, 5.63, 9.86], [10.93, 10.03, 9.22], [5.45, 1.86, 2.85], [2.23, 0.56, 5.0], [9.89, 0.68, 0.9], [3.29, 7.42, 2.22], [5.13, 5.98, 6.43], [9.87, 3.19, 2.17], [1.66, 10.03, 6.74], [8.09, 10.32, 7.58], [5.88, 9.49, 9.2], [6.29, 10.64, 2.17], [8.33, 7.67, 10.11], [2.6, 5.92, 7.07], [7.92, 0.99, 3.65], [9.5, 7.47, 1.08], [3.0, 1.04, 2.42], [4.85, 11.19, 4.5], [3.1, 5.29, 4.02], [5.19, 7.14, 4.26], [2.57, 5.93, 10.09], [9.03, 3.71, 4.57], [8.6, 4.61, 0.2], [3.5, 8.39, 5.9], [0.95, 10.81, 1.89], [10.21, 9.58, 6.06], [6.2, 3.19, 10.57], [4.29, 10.94, 7.04], [8.89, 2.73, 6.94], [11.21, 5.58, 0.32], [0.88, 4.72, 8.96]], "Ta": [[6.24, 10.63, 7.62], [0.98, 10.97, 8.27], [1.47, 4.6, 10.91], [7.6, 4.08, 9.56], [8.05, 0.11, 2.0], [3.14, 1.54, 9.89], [7.82, 4.06, 6.12], [4.49, 11.08, 2.54], [6.52, 1.25, 10.67], [1.22, 0.71, 3.45], [6.53, 7.42, 5.8], [10.88, 3.34, 4.14], [9.59, 6.22, 10.82], [5.21, 7.04, 2.04], [1.2, 6.63, 8.34], [1.59, 6.13, 2.95], [3.53, 6.56, 5.46], [9.68, 2.49, 0.46], [8.63, 7.68, 2.9], [0.19, 8.48, 5.21], [5.6, 1.73, 4.8], [6.38, 7.58, 9.56], [2.05, 9.14, 2.14], [3.29, 10.28, 5.63]]}}, "density": {"method": "The volume that VASP's r²SCAN+rVV10 gave after the learned potential's quench.", "known_error": "It was 4% from the measured density (root mean square) in 45 oxide glasses and dense films.", "g_per_cm3": 7.71}, "thermal_conductivity": {"method": "Calculated by the harmonic theory of Allen and Feldman, in r²SCAN+rVV10 without spin, by our plane-wave PAW DFT code. That relaxed the cell's atoms again at its volume, to 0.003 eV/Å, and found its force constants by perturbation theory, at 500 eV and Γ. They were interpolated to 4×4×4 wavevectors, with the long-ranged forces of the Born charges. A mode's diffusivity sums its couplings to the others by the heat flux, and we gave that sum's delta function a Gaussian's standard deviation of 1 meV, which is four spacings of the lower half of the modes. The modes have Bose–Einstein statistics, and the structure is frozen at every temperature. Anharmonicity, the long free paths of sound waves, any electrons' heat and a film's interfaces are left out.", "known_error": "It usually reads low, and it failed its check on films. For about 55 bulk oxide glasses at room temperature, it gave a median 0.8 of the measured value, and 0.65 to 1.1 for eight in ten. About a quarter of those were measured as diffusivities, which we multiplied by our own heat capacities. For 19 oxide and nitride films the median was 0.8 too, but that range was 0.5 to 1.6, and it predicted the changes between one laboratory's films no better than assuming none. In–Zn and In–Ga–Zn oxides read 0.45 to 0.75, and no oxide of Hf or Zr could be checked. Other temperatures are nearly unchecked, and the cold values can be much lower still, as Si₃N₄'s was at 100 K.", "at_300_k_w_per_m_k": 0.692, "along_x_y_and_z_at_300_k_w_per_m_k": [0.725, 0.667, 0.685], "by_temperature_w_per_m_k": {"100 K": 0.356, "150 K": 0.481, "200 K": 0.574, "250 K": 0.643, "300 K": 0.692, "400 K": 0.757, "500 K": 0.793, "600 K": 0.816}}, "dielectric_response": {"method": "Perturbation theory in r²SCAN+rVV10 by our DFT code, on a shifted 2×2×2 mesh, with the ions' part from the harmonic modes at Γ. One soft mode can dominate that part in a cell.", "known_error": "These weren't themselves checked against measurements. In 356 oxide cells both constants were a median 2% above those of a method in VASP, whose static constant erred by about 25% against measured oxides. That one was 1.6 to 1.8 times too high for five of nine films with much La or Zr, and only 0.4 to 0.6 of the four highest measured constants, those of Nb₂O₅, SrTa₂O₆, LaLuO₃ and a bismuth borate.", "electronic_dielectric_constant": 4.4, "static_dielectric_constant": 22.2, "mean_born_charges_e": {"La": 4.49, "O": -2.51, "Ta": 6.03}}, "run_times": ["r²SCAN+rVV10 relaxation, perturbation theory with a field and Allen–Feldman sums in our DFT code (104 atoms): 651 s on 16 vCPUs (AMD EPYC)."]}